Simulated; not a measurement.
{"formula": "NdScO3", "space_group": "Pnma", "property": "the elastic constants, and the bulk, shear and Young's moduli", "method": {"name": "small strains, starting from the crystal as relaxed in vdW-DF-cx", "program": "VASP 6.6.1", "run_in": "vdW-DF-cx", "as_run": ["VASP strained the relaxed crystal, in vdW-DF-cx."], "in_general": "The cell is strained slightly along each independent direction, its atoms are relaxed, and the elastic constants are read from the stresses, in the ground state's own method and magnetic order. The moduli are Hill's means for a dense polycrystal at 0 K. They say how a perfect crystal gives at first, and nothing of when it yields or breaks. Our DFT code, VASP or ABINIT gives the forces and stresses, and our own scripts fit the constants to them. Outside our DFT code they also relax the atoms, and they correct VASP's stress for its cutoff.", "caveats": ["Our PAW files hold the 4f electrons of Nd in the core, as those of a trivalent ion, so its 4f moments and levels are left out unless a method treats that shell by name."]}, "notes": ["VASP strained the relaxed crystal, in vdW-DF-cx."], "values": {"bulk_modulus_in_GPa": 172, "shear_modulus_in_GPa": 86, "Young's_modulus_in_GPa": 221}, "structure": {"cell": {"a": 5.781, "b": 7.981, "c": 5.557}, "sites": [["Nd", "4c", 0.057, 0.25, 0.4843], ["Sc", "4a", 0, 0, 0], ["O", "4c", 0.4607, 0.25, 0.6083], ["O", "8d", 0.2, 0.5572, 0.6986]], "relaxed_in": "vdW-DF-cx", "starting_structure": "a measured one from the Crystallography Open Database"}, "notes_on_the_results": {"notes": ["Elastic constants in GPa (atoms relaxed under strains of about 1%, x along a and y in the plane of a and b): C₁₁ = 281, C₁₂ = 113, C₁₃ = 132, C₂₂ = 265, C₂₃ = 114, C₃₃ = 283, C₄₄ = 86.9, C₅₅ = 84.8, C₆₆ = 104.", "A polycrystal, by Hill's mean: bulk modulus 172 GPa, shear modulus 85.9 GPa, Young's modulus 221 GPa, Poisson's ratio 0.29."]}, "run_times": {"this_calculation": ["The learned potential PET-OMat, finite-difference Hessian to precondition DFT's relaxation, 7 runs (20 atoms): 12 to 16 s each on 4 vCPUs (AMD EPYC), summing to 93 s.", "VASP, vdW-DF-cx relaxation in a fixed cell for the elastic constants, 7 runs (20 atoms, 72 k-points): from 2.9 min (2 steps) to 5.6 min (3 steps) on 32 vCPUs, summing to 30 min.", "Together these used 16 vCPU-hours."]}}